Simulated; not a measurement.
{"series": "on β-Si₃N₄(0001) with 6.0 NH₂ and 6.0 NH per nm²: M(iPr-amd)₂ binds at N–H and loses iPr-amd as HiPr-amd", "what_changes": "the central atom M", "about": "These values are gathered from the members' own records, and the series may have further members that aren't given here. A pair of members is compared in the methods that have both. The methods disagree on it if two put it in opposite orders, each by more than any stated margin, and it's otherwise too close to tell if one is within that margin. Signs are counted likewise. A percentage is null where the mean size is within the margin. Agreement between methods doesn't show that they're right.", "quantities": [{"quantity": "the barrier from the lowest earlier minimum on the surface to the saddle, in eV", "methods_and_checks": ["Plane-wave PAW DFT on slabs in the DFT code, with no zero-point terms. A learned potential proposed the structures, r²SCAN+rVV10 converged them, and any other method is a single point on those. This sort of step missed our check against measurements. Against 4 measured apparent activation energies, of silanes with silica's OH and of water with Al–CH₃, with zero-point terms added, r²SCAN+rVV10 was off by 0.27 eV on average (31% of their mean size), and too low in 2. On the same structures the error was 0.26 eV (30%) in HSE06-D3(BJ), 0.28 eV (33%) in rev-vdW-DF2, 0.48 eV (56%) in RPBE. Of 5 differences over 0.3 eV between those cases, r²SCAN+rVV10 had the right sign in 3, and was off by 0.45 eV (55%) on average. One reference was measured in supercritical CO₂, and one is our slope through two measured rates. No barrier of a metal precursor, or on a nitride, was checked. As a rough test of energies, one molecule's ligand exchanges in r²SCAN+rVV10 released this share of a whole cycle's measured heat, which includes the film's condensation: 72% for Al₂O₃. RPBE has no dispersion term, so can put a state that dispersion binds, as it does a large adsorbed molecule, far too high. The methods' agreement is therefore also counted without it."], "members": [{"member": "Co", "note": "Its own record lists a doubt. Its path starts with a bond already parted, so its barrier may be only a later part's.", "r²SCAN+rVV10": 0.53, "HSE06-D3(BJ)": 0.56, "rev-vdW-DF2": 0.74, "RPBE": 2.12, "ωB97M-V": 0.51}, {"member": "Fe", "r²SCAN+rVV10": 0.59, "HSE06-D3(BJ)": 0.55, "rev-vdW-DF2": 0.82, "RPBE": 2.09, "ωB97M-V": 0.52}, {"member": "Mn", "note": "Its own record lists a doubt. Its path starts with a bond already parted, so its barrier may be only a later part's.", "r²SCAN+rVV10": 0.44, "HSE06-D3(BJ)": 0.51, "rev-vdW-DF2": 0.47, "RPBE": 0.99, "ωB97M-V": 0.53}, {"member": "Ni", "note": "Its own record lists a doubt. Its path starts with a bond already parted, so its barrier may be only a later part's. Its largest rise ends at a product far above its lowest.", "r²SCAN+rVV10": 0.66, "HSE06-D3(BJ)": 0.55, "rev-vdW-DF2": 1.46, "RPBE": 2.18, "ωB97M-V": 0.56}], "agreement": {"margin": 0.03, "all methods but RPBE": {"on_each_member's_sign": {"agree": 4, "disagree": 0}, "on_each_pair's_order": {"agree": 0, "disagree": 0, "too_close_to_tell": 6}}, "all methods": {"on_each_member's_sign": {"agree": 4, "disagree": 0}, "on_each_pair's_order": {"agree": 0, "disagree": 0, "too_close_to_tell": 6}}, "HSE06-D3(BJ) against r²SCAN+rVV10": {"on_each_member's_sign": {"agree": 4, "disagree": 0}, "on_each_pair's_order": {"agree": 3, "disagree": 0, "too_close_to_tell": 3}, "mean_difference": -0.0125, "mean_absolute_difference_as_percent_of_the_mean_size": 11.3, "mean_absolute_difference_in_changes_between_members_as_percent_of_their_mean_size": 84.7}, "rev-vdW-DF2 against r²SCAN+rVV10": {"on_each_member's_sign": {"agree": 4, "disagree": 0}, "on_each_pair's_order": {"agree": 6, "disagree": 0}, "mean_difference": 0.317, "mean_absolute_difference_as_percent_of_the_mean_size": 57.2, "mean_absolute_difference_in_changes_between_members_as_percent_of_their_mean_size": 323.6}, "ωB97M-V against r²SCAN+rVV10": {"on_each_member's_sign": {"agree": 4, "disagree": 0}, "on_each_pair's_order": {"agree": 2, "disagree": 0, "too_close_to_tell": 4}, "mean_difference": -0.025, "mean_absolute_difference_as_percent_of_the_mean_size": 12.6, "mean_absolute_difference_in_changes_between_members_as_percent_of_their_mean_size": 86.1}, "RPBE against r²SCAN+rVV10": {"on_each_member's_sign": {"agree": 4, "disagree": 0}, "on_each_pair's_order": {"agree": 5, "disagree": 0, "too_close_to_tell": 1}, "mean_difference": 1.29, "mean_absolute_difference_as_percent_of_the_mean_size": 232.4, "mean_absolute_difference_in_changes_between_members_as_percent_of_their_mean_size": 436.1}}}, {"quantity": "the largest rise on the whole way from the reactants to the products, any desorption included, in eV", "methods_and_checks": ["Plane-wave PAW DFT on slabs in the DFT code, with no zero-point terms. A learned potential proposed the structures, r²SCAN+rVV10 converged them, and any other method is a single point on those. This sort of step missed our check against measurements. Against 4 measured apparent activation energies, of silanes with silica's OH and of water with Al–CH₃, with zero-point terms added, r²SCAN+rVV10 was off by 0.27 eV on average (31% of their mean size), and too low in 2. On the same structures the error was 0.26 eV (30%) in HSE06-D3(BJ), 0.28 eV (33%) in rev-vdW-DF2, 0.48 eV (56%) in RPBE. Of 5 differences over 0.3 eV between those cases, r²SCAN+rVV10 had the right sign in 3, and was off by 0.45 eV (55%) on average. One reference was measured in supercritical CO₂, and one is our slope through two measured rates. No barrier of a metal precursor, or on a nitride, was checked. As a rough test of energies, one molecule's ligand exchanges in r²SCAN+rVV10 released this share of a whole cycle's measured heat, which includes the film's condensation: 72% for Al₂O₃. RPBE has no dispersion term, so can put a state that dispersion binds, as it does a large adsorbed molecule, far too high. The methods' agreement is therefore also counted without it."], "members": [{"member": "Co", "note": "Its own record lists a doubt. Its path starts with a bond already parted, so its barrier may be only a later part's.", "r²SCAN+rVV10": 1.42, "HSE06-D3(BJ)": 1.39, "rev-vdW-DF2": 1.43, "RPBE": 2.69, "ωB97M-V": 1.42}, {"member": "Fe", "r²SCAN+rVV10": 1.24, "HSE06-D3(BJ)": 1.19, "rev-vdW-DF2": 1.27, "RPBE": 2.65, "ωB97M-V": 1.25}, {"member": "Mn", "note": "Its own record lists a doubt. Its path starts with a bond already parted, so its barrier may be only a later part's.", "r²SCAN+rVV10": 1.26, "HSE06-D3(BJ)": 1.27, "rev-vdW-DF2": 1.05, "RPBE": 2.5, "ωB97M-V": 1.39}, {"member": "Ni", "note": "Its own record lists a doubt. Its path starts with a bond already parted, so its barrier may be only a later part's. Its largest rise ends at a product far above its lowest. The program warned of one of its states in rev-vdW-DF2 and RPBE.", "r²SCAN+rVV10": 1.82, "HSE06-D3(BJ)": 1.65, "rev-vdW-DF2": 2.09, "RPBE": 2.67, "ωB97M-V": 1.8}], "agreement": {"margin": 0.03, "all methods but RPBE": {"on_each_member's_sign": {"agree": 4, "disagree": 0}, "on_each_pair's_order": {"agree": 4, "disagree": 1, "too_close_to_tell": 1}}, "all methods": {"on_each_member's_sign": {"agree": 4, "disagree": 0}, "on_each_pair's_order": {"agree": 2, "disagree": 1, "too_close_to_tell": 3}}, "HSE06-D3(BJ) against r²SCAN+rVV10": {"on_each_member's_sign": {"agree": 4, "disagree": 0}, "on_each_pair's_order": {"agree": 5, "disagree": 0, "too_close_to_tell": 1}, "mean_difference": -0.06, "mean_absolute_difference_as_percent_of_the_mean_size": 4.5, "mean_absolute_difference_in_changes_between_members_as_percent_of_their_mean_size": 29.5}, "rev-vdW-DF2 against r²SCAN+rVV10": {"on_each_member's_sign": {"agree": 4, "disagree": 0}, "on_each_pair's_order": {"agree": 5, "disagree": 0, "too_close_to_tell": 1}, "mean_difference": 0.025, "mean_absolute_difference_as_percent_of_the_mean_size": 9.1, "mean_absolute_difference_in_changes_between_members_as_percent_of_their_mean_size": 76.8}, "ωB97M-V against r²SCAN+rVV10": {"on_each_member's_sign": {"agree": 4, "disagree": 0}, "on_each_pair's_order": {"agree": 4, "disagree": 0, "too_close_to_tell": 2}, "mean_difference": 0.03, "mean_absolute_difference_as_percent_of_the_mean_size": 2.8, "mean_absolute_difference_in_changes_between_members_as_percent_of_their_mean_size": 24.2}, "RPBE against r²SCAN+rVV10": {"on_each_member's_sign": {"agree": 4, "disagree": 0}, "on_each_pair's_order": {"agree": 3, "disagree": 0, "too_close_to_tell": 3}, "mean_difference": 1.19, "mean_absolute_difference_as_percent_of_the_mean_size": 83.1, "mean_absolute_difference_in_changes_between_members_as_percent_of_their_mean_size": 90.0}}}, {"quantity": "the saddle's energy from the gas, in eV", "methods_and_checks": ["Plane-wave PAW DFT on slabs in the DFT code, with no zero-point terms. A learned potential proposed the structures, r²SCAN+rVV10 converged them, and any other method is a single point on those. This sort of step missed our check against measurements. Against 4 measured apparent activation energies, of silanes with silica's OH and of water with Al–CH₃, with zero-point terms added, r²SCAN+rVV10 was off by 0.27 eV on average (31% of their mean size), and too low in 2. On the same structures the error was 0.26 eV (30%) in HSE06-D3(BJ), 0.28 eV (33%) in rev-vdW-DF2, 0.48 eV (56%) in RPBE. Of 5 differences over 0.3 eV between those cases, r²SCAN+rVV10 had the right sign in 3, and was off by 0.45 eV (55%) on average. One reference was measured in supercritical CO₂, and one is our slope through two measured rates. No barrier of a metal precursor, or on a nitride, was checked. As a rough test of energies, one molecule's ligand exchanges in r²SCAN+rVV10 released this share of a whole cycle's measured heat, which includes the film's condensation: 72% for Al₂O₃. RPBE has no dispersion term, so can put a state that dispersion binds, as it does a large adsorbed molecule, far too high. The methods' agreement is therefore also counted without it."], "members": [{"member": "Co", "note": "Its own record lists a doubt. Its path starts with a bond already parted, so its barrier may be only a later part's.", "r²SCAN+rVV10": -0.45, "HSE06-D3(BJ)": -0.46, "rev-vdW-DF2": -0.09, "RPBE": 2.69, "ωB97M-V": -0.55}, {"member": "Fe", "r²SCAN+rVV10": -0.36, "HSE06-D3(BJ)": -0.47, "rev-vdW-DF2": 0.0, "RPBE": 2.65, "ωB97M-V": -0.54}, {"member": "Mn", "note": "Its own record lists a doubt. Its path starts with a bond already parted, so its barrier may be only a later part's.", "r²SCAN+rVV10": -0.59, "HSE06-D3(BJ)": -0.65, "rev-vdW-DF2": -0.23, "RPBE": 2.5, "ωB97M-V": -0.75}, {"member": "Ni", "note": "Its own record lists a doubt. Its path starts with a bond already parted, so its barrier may be only a later part's. Its largest rise ends at a product far above its lowest.", "r²SCAN+rVV10": -0.41, "HSE06-D3(BJ)": -0.41, "rev-vdW-DF2": -0.02, "RPBE": 2.67, "ωB97M-V": -0.51}], "agreement": {"margin": 0.03, "all methods but RPBE": {"on_each_member's_sign": {"agree": 2, "disagree": 0, "too_close_to_tell": 2}, "on_each_pair's_order": {"agree": 4, "disagree": 1, "too_close_to_tell": 1}}, "all methods": {"on_each_member's_sign": {"agree": 0, "disagree": 4}, "on_each_pair's_order": {"agree": 3, "disagree": 2, "too_close_to_tell": 1}}, "HSE06-D3(BJ) against r²SCAN+rVV10": {"on_each_member's_sign": {"agree": 4, "disagree": 0}, "on_each_pair's_order": {"agree": 4, "disagree": 1, "too_close_to_tell": 1}, "mean_difference": -0.045, "mean_absolute_difference_as_percent_of_the_mean_size": 9.9, "mean_absolute_difference_in_changes_between_members_as_percent_of_their_mean_size": 52.1}, "rev-vdW-DF2 against r²SCAN+rVV10": {"on_each_member's_sign": {"agree": 2, "disagree": 0, "too_close_to_tell": 2}, "on_each_pair's_order": {"agree": 5, "disagree": 0, "too_close_to_tell": 1}, "mean_difference": 0.367, "mean_absolute_difference_as_percent_of_the_mean_size": 81.2, "mean_absolute_difference_in_changes_between_members_as_percent_of_their_mean_size": 12.3}, "ωB97M-V against r²SCAN+rVV10": {"on_each_member's_sign": {"agree": 4, "disagree": 0}, "on_each_pair's_order": {"agree": 4, "disagree": 0, "too_close_to_tell": 2}, "mean_difference": -0.135, "mean_absolute_difference_as_percent_of_the_mean_size": 29.8, "mean_absolute_difference_in_changes_between_members_as_percent_of_their_mean_size": 41.1}, "RPBE against r²SCAN+rVV10": {"on_each_member's_sign": {"agree": 0, "disagree": 4}, "on_each_pair's_order": {"agree": 3, "disagree": 1, "too_close_to_tell": 2}, "mean_difference": 3.08, "mean_absolute_difference_as_percent_of_the_mean_size": 680.7, "mean_absolute_difference_in_changes_between_members_as_percent_of_their_mean_size": 54.8}}}, {"quantity": "the adsorption energy, in eV", "methods_and_checks": ["Plane-wave PAW DFT on slabs in the DFT code, with no zero-point terms. A learned potential proposed the structures, r²SCAN+rVV10 converged them, and any other method is a single point on those. This sort of step missed our check against measurements. Against 4 measured apparent activation energies, of silanes with silica's OH and of water with Al–CH₃, with zero-point terms added, r²SCAN+rVV10 was off by 0.27 eV on average (31% of their mean size), and too low in 2. On the same structures the error was 0.26 eV (30%) in HSE06-D3(BJ), 0.28 eV (33%) in rev-vdW-DF2, 0.48 eV (56%) in RPBE. Of 5 differences over 0.3 eV between those cases, r²SCAN+rVV10 had the right sign in 3, and was off by 0.45 eV (55%) on average. One reference was measured in supercritical CO₂, and one is our slope through two measured rates. No barrier of a metal precursor, or on a nitride, was checked. As a rough test of energies, one molecule's ligand exchanges in r²SCAN+rVV10 released this share of a whole cycle's measured heat, which includes the film's condensation: 72% for Al₂O₃. RPBE has no dispersion term, so can put a state that dispersion binds, as it does a large adsorbed molecule, far too high. The methods' agreement is therefore also counted without it."], "members": [{"member": "Co", "note": "Its own record lists a doubt. Its path starts with a bond already parted, so its barrier may be only a later part's.", "r²SCAN+rVV10": -0.97, "HSE06-D3(BJ)": -1.02, "rev-vdW-DF2": -0.83, "RPBE": 0.57, "ωB97M-V": -1.07}, {"member": "Fe", "r²SCAN+rVV10": -0.95, "HSE06-D3(BJ)": -1.03, "rev-vdW-DF2": -0.81, "RPBE": 0.56, "ωB97M-V": -1.06}, {"member": "Mn", "note": "Its own record lists a doubt. Its path starts with a bond already parted, so its barrier may be only a later part's.", "r²SCAN+rVV10": -1.04, "HSE06-D3(BJ)": -1.16, "rev-vdW-DF2": -0.7, "RPBE": 1.51, "ωB97M-V": -1.28}, {"member": "Ni", "note": "Its own record lists a doubt. Its path starts with a bond already parted, so its barrier may be only a later part's. Its largest rise ends at a product far above its lowest.", "r²SCAN+rVV10": -1.07, "HSE06-D3(BJ)": -0.96, "rev-vdW-DF2": -1.47, "RPBE": 0.49, "ωB97M-V": -1.06}], "agreement": {"margin": 0.03, "all methods but RPBE": {"on_each_member's_sign": {"agree": 4, "disagree": 0}, "on_each_pair's_order": {"agree": 0, "disagree": 5, "too_close_to_tell": 1}}, "all methods": {"on_each_member's_sign": {"agree": 0, "disagree": 4}, "on_each_pair's_order": {"agree": 0, "disagree": 5, "too_close_to_tell": 1}}, "HSE06-D3(BJ) against r²SCAN+rVV10": {"on_each_member's_sign": {"agree": 4, "disagree": 0}, "on_each_pair's_order": {"agree": 2, "disagree": 2, "too_close_to_tell": 2}, "mean_difference": -0.035, "mean_absolute_difference_as_percent_of_the_mean_size": 8.9, "mean_absolute_difference_in_changes_between_members_as_percent_of_their_mean_size": 167.4}, "rev-vdW-DF2 against r²SCAN+rVV10": {"on_each_member's_sign": {"agree": 4, "disagree": 0}, "on_each_pair's_order": {"agree": 2, "disagree": 2, "too_close_to_tell": 2}, "mean_difference": 0.055, "mean_absolute_difference_as_percent_of_the_mean_size": 25.3, "mean_absolute_difference_in_changes_between_members_as_percent_of_their_mean_size": 516.3}, "ωB97M-V against r²SCAN+rVV10": {"on_each_member's_sign": {"agree": 4, "disagree": 0}, "on_each_pair's_order": {"agree": 2, "disagree": 0, "too_close_to_tell": 4}, "mean_difference": -0.11, "mean_absolute_difference_as_percent_of_the_mean_size": 11.4, "mean_absolute_difference_in_changes_between_members_as_percent_of_their_mean_size": 176.7}, "RPBE against r²SCAN+rVV10": {"on_each_member's_sign": {"agree": 0, "disagree": 4}, "on_each_pair's_order": {"agree": 2, "disagree": 2, "too_close_to_tell": 2}, "mean_difference": 1.79, "mean_absolute_difference_as_percent_of_the_mean_size": 177.7, "mean_absolute_difference_in_changes_between_members_as_percent_of_their_mean_size": 730.2}}}, {"quantity": "the reaction energy, in eV", "methods_and_checks": ["Plane-wave PAW DFT on slabs in the DFT code, with no zero-point terms. A learned potential proposed the structures, r²SCAN+rVV10 converged them, and any other method is a single point on those. This sort of step missed our check against measurements. Against 4 measured apparent activation energies, of silanes with silica's OH and of water with Al–CH₃, with zero-point terms added, r²SCAN+rVV10 was off by 0.27 eV on average (31% of their mean size), and too low in 2. On the same structures the error was 0.26 eV (30%) in HSE06-D3(BJ), 0.28 eV (33%) in rev-vdW-DF2, 0.48 eV (56%) in RPBE. Of 5 differences over 0.3 eV between those cases, r²SCAN+rVV10 had the right sign in 3, and was off by 0.45 eV (55%) on average. One reference was measured in supercritical CO₂, and one is our slope through two measured rates. No barrier of a metal precursor, or on a nitride, was checked. As a rough test of energies, one molecule's ligand exchanges in r²SCAN+rVV10 released this share of a whole cycle's measured heat, which includes the film's condensation: 72% for Al₂O₃. RPBE has no dispersion term, so can put a state that dispersion binds, as it does a large adsorbed molecule, far too high. The methods' agreement is therefore also counted without it."], "members": [{"member": "Co", "note": "Its own record lists a doubt. Its path starts with a bond already parted, so its barrier may be only a later part's.", "r²SCAN+rVV10": 0.03, "HSE06-D3(BJ)": -0.06, "rev-vdW-DF2": 0.21, "RPBE": 1.23, "ωB97M-V": 0.0}, {"member": "Fe", "note": "In RPBE another of its products lies lower.", "r²SCAN+rVV10": -0.04, "HSE06-D3(BJ)": -0.24, "rev-vdW-DF2": 0.23, "RPBE": 1.21, "ωB97M-V": -0.19}, {"member": "Mn", "note": "Its own record lists a doubt. In RPBE another of its products lies lower. Its path starts with a bond already parted, so its barrier may be only a later part's.", "r²SCAN+rVV10": -0.08, "HSE06-D3(BJ)": -0.27, "rev-vdW-DF2": 0.15, "RPBE": 1.16, "ωB97M-V": -0.21}, {"member": "Ni", "note": "Its own record lists a doubt. Its path starts with a bond already parted, so its barrier may be only a later part's. Its largest rise ends at a product far above its lowest.", "r²SCAN+rVV10": -0.17, "HSE06-D3(BJ)": -0.1, "rev-vdW-DF2": -0.59, "RPBE": 0.62, "ωB97M-V": -0.05}], "agreement": {"margin": 0.03, "all methods but RPBE": {"on_each_member's_sign": {"agree": 1, "disagree": 3}, "on_each_pair's_order": {"agree": 2, "disagree": 2, "too_close_to_tell": 2}}, "all methods": {"on_each_member's_sign": {"agree": 0, "disagree": 4}, "on_each_pair's_order": {"agree": 2, "disagree": 2, "too_close_to_tell": 2}}, "HSE06-D3(BJ) against r²SCAN+rVV10": {"on_each_member's_sign": {"agree": 3, "disagree": 0, "too_close_to_tell": 1}, "on_each_pair's_order": {"agree": 3, "disagree": 2, "too_close_to_tell": 1}, "mean_difference": -0.102, "mean_absolute_difference_as_percent_of_the_mean_size": 171.9, "mean_absolute_difference_in_changes_between_members_as_percent_of_their_mean_size": 142.2}, "rev-vdW-DF2 against r²SCAN+rVV10": {"on_each_member's_sign": {"agree": 1, "disagree": 2, "too_close_to_tell": 1}, "on_each_pair's_order": {"agree": 5, "disagree": 0, "too_close_to_tell": 1}, "mean_difference": 0.065, "mean_absolute_difference_as_percent_of_the_mean_size": 343.7, "mean_absolute_difference_in_changes_between_members_as_percent_of_their_mean_size": 331.2}, "ωB97M-V against r²SCAN+rVV10": {"on_each_member's_sign": {"agree": 3, "disagree": 0, "too_close_to_tell": 1}, "on_each_pair's_order": {"agree": 3, "disagree": 2, "too_close_to_tell": 1}, "mean_difference": -0.0475, "mean_absolute_difference_as_percent_of_the_mean_size": 134.4, "mean_absolute_difference_in_changes_between_members_as_percent_of_their_mean_size": 142.2}, "RPBE against r²SCAN+rVV10": {"on_each_member's_sign": {"agree": 0, "disagree": 3, "too_close_to_tell": 1}, "on_each_pair's_order": {"agree": 5, "disagree": 0, "too_close_to_tell": 1}, "mean_difference": 1.12, "mean_absolute_difference_as_percent_of_the_mean_size": 1400.0, "mean_absolute_difference_in_changes_between_members_as_percent_of_their_mean_size": 221.9}}}]}